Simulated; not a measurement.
{"formula": "BaCoF4", "space_group": "Cmc2_1", "property": "relaxed structure and ground state", "method": {"name": "r²SCANh", "program": "dft", "in_general": "The crystal is relaxed with density functional theory in a plane-wave PAW code, using r²SCANh, a hybrid of r²SCAN with a tenth of exact exchange, with spin. DFT starts from a learned potential's guess (PET-MAD or PET-OMat) where that lies near the starting structure, and from the starting structure too where the guess goes far. A few collinear magnetic orders are tried wherever a moment survives, and the relaxation keeps the starting symmetry unless such an order lowers it. All this is at 0 K, for perfectly ordered crystals, without zero-point energy, spin–orbit coupling, a Hubbard U or long-range dispersion forces. Here r²SCAN relaxes each crystal first and searches its magnetic orders. r²SCANh then relaxes it again on a coarser k-mesh, and its energy is corrected to the usual mesh by the change that r²SCAN shows between the two. That leaves an error of about 2 meV per atom in an insulator, and up to 20 in a metal. Where both functionals give a crystal no moments and a gap of over 0.15 eV, and r²SCAN shows that the coarser mesh displaces its structure, that is corrected in the same way.", "caveats": ["The hcp Co that was compared keeps the crystal's symmetry. In our tests in HSE06, a state of its d orbitals with lower symmetry lay up to 0.11 eV per atom below that, though still above fcc Co."]}, "notes": ["The hcp Co that was compared keeps the crystal's symmetry. In our tests in HSE06, a state of its d orbitals with lower symmetry lay up to 0.11 eV per atom below that, though still above fcc Co."], "values": {"volume_Å3_per_atom": 14.81, "density_g_per_cm3": 5.09, "formation_energy_eV_per_atom": -3.38, "band_gap_eV": 3.86, "least_direct_gap_eV": 3.86, "magnetic_order": "antiferromagnetic", "net_spin_moment_μB_per_formula_unit": 0.0, "largest_atomic_spin_moment_μB": 2.61}, "structure": {"cell": {"a": 4.189, "b": 14.507, "c": 5.848}, "sites": [["Ba", "4a", 0, 0.1461, 0], ["Co", "4a", 0, 0.4121, 0.0419], ["F", "4a", 0, 0.0782, 0.5497], ["F", "4a", 0, 0.2999, 0.2408], ["F", "4a", 0, 0.3334, 0.7657], ["F", "4a", 0, 0.4719, 0.3591]], "relaxed_in": "r²SCANh", "starting_structure": "a measured one from the Crystallography Open Database", "before_relaxation": {"space_group": "Cmc2_1", "cell": {"a": 4.217, "b": 14.657, "c": 5.866}, "sites": [["Ba", "4a", 0, 0.1476, 0], ["Co", "4a", 0, 0.4129, 0.0395], ["F", "4a", 0, 0.0796, 0.5461], ["F", "4a", 0, 0.3004, 0.2392], ["F", "4a", 0, 0.3332, 0.7642], ["F", "4a", 0, 0.4716, 0.3604]]}}, "measured": ["Measured at an unlisted temperature: a = 4.217 Å, b = 14.657 Å and c = 5.866 Å (Kim et al., Journal of the American Chemical Society, 2010; COD 4103704). The relaxed volume is 2.0% smaller. In the measured cell, the relaxed fractional coordinates put every atom within 0.03 Å of its measured place."], "notes_on_the_results": {"notes": ["Relaxed BaCoF₄: space group Cmc2_1, 12 atoms in the primitive cell, 14.81 Å³ per atom, 5.09 g/cm³", "Neighbours: Ba has 11 F at 2.62 to 3.36 Å [2 more F at 3.90 Å]. Co has 6 F at 1.98 to 2.10 Å [CoF₆ octahedron, angles 80 to 97°]. F1 has 2 Co at 2.10 Å (172° apart) and 3 Ba (1 at 2.81, 1 at 3.27 and 1 at 3.36 Å). F2 has 1 Co at 2.00 Å and 3 Ba (1 at 2.64 and 2 at 2.70 Å). F3 has 1 Co at 1.98 Å and 3 Ba (2 at 2.62 and 1 at 3.04 Å). F4 has 2 Co at 1.99 and 2.05 Å (147° apart) and 2 Ba at 2.83 Å. The shortest Ba–Co distance is 3.50 Å and Co–Co 3.88 Å.", "Formation energy: −3.380 eV per atom, from bcc Ba (space group Im-3m), ferromagnetic fcc Co (space group Fm-3m; r²SCANh puts this form 136 meV per atom lower than hcp Co) and F₂ molecules.", "Magnetism: antiferromagnetic, with no net moment. Spins are opposed in all of the Co–Co pairs at 3.88 Å and in all at 4.19 Å. The spins form alternating (112) layers, 2.4 Å apart. The pairs that F bridges at over 140° are Co–F–Co at 3.88 Å (147°) and 4.19 Å (172°), all opposed. The moments within atomic spheres, whose radii are about 0.4 of each atom's shortest bond and so grow with it, are Co ±2.61, F2 ±0.03, F3 ±0.04 μB. r²SCAN searched the magnetic orders from nine collinear starts, and its best with opposed spins was then relaxed in r²SCANh, as were parallel spins. In r²SCANh it lies 24 meV per Co below them. In r²SCAN itself, the best order with opposed spins lies 42 meV per Co below parallel spins.", "This order strains the crystal by up to 0.3% and shifts atoms by up to 0.01 Å, which is averaged out in the structure above.", "r²SCAN had relaxed the crystal to 14.83 Å³ per atom.", "Band gap (r²SCANh): 3.86 eV, direct. That is in the zone of the magnetic cell, which is twice as large as the crystal's primitive cell and folds its bands. On this structure r²SCAN's gap is 1.90 eV, and direct."]}, "run_times": {"this_calculation": ["r²SCAN single point, 15 runs: from 6 s (12 atoms, 36 k-points, light settings) to 40 s (24 atoms, 24 k-points, spin-polarised) on 4 vCPUs, summing to 4.5 min.", "r²SCAN single point, 4 runs (spin-polarised): from 6 s (24 atoms, 18 k-points, light settings) to 98 s (12 atoms, 216 k-points) on 16 vCPUs, summing to 2.7 min.", "r²SCAN relaxation (12 atoms, 48 k-points, spin-polarised, 6 steps): 24 s on 4 vCPUs (Intel Xeon).", "r²SCAN relaxation (24 atoms, 24 k-points, spin-polarised, 8 steps): 24 s on 16 vCPUs (AMD EPYC).", "r²SCANh single point, 2 runs (spin-polarised): 36 s (12 atoms, 48 k-points) and 79 s (24 atoms, 24 k-points) on 16 vCPUs (AMD EPYC).", "PBEsol+U single point, 4 runs (spin-polarised): from 10 s to 17 s (both of those: 12 atoms, 36 k-points) on 4 vCPUs (Intel Xeon), summing to 52 s.", "PBEsol+U search for the lowest filling of the orbitals, 2 runs (spin-polarised, light settings): 2.2 min (24 atoms, 8 k-points) and 3.9 min (12 atoms, 36 k-points) on 4 vCPUs (Intel Xeon).", "r²SCANh single point, 2 runs (spin-polarised): 4.8 min (12 atoms, 48 k-points) and 9.0 min (24 atoms, 24 k-points) on 16 vCPUs.", "r²SCANh relaxation (24 atoms, 24 k-points, spin-polarised, 4 steps): 3.6 min on 16 vCPUs (AMD EPYC).", "r²SCANh relaxation (12 atoms, 48 k-points, spin-polarised, 5 steps): 11 min on 16 vCPUs (AMD EPYC).", "r²SCAN single point with band energies, 2 runs (24 atoms, 120 k-points, spin-polarised): 60 s (bands at 30 k-points) and 2.2 min (bands at 85 k-points) on 16 vCPUs.", "r²SCANh single point with band energies (24 atoms, 24 k-points, bands at 2 k-points, spin-polarised): 4.7 min on 16 vCPUs (Intel Xeon).", "Together these used 12 vCPU-hours."]}}